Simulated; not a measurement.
{"formula": "Cs2TaI5Cl", "space_group": "I4mm", "property": "a calculation that gave no result", "of": {"calculation": "magnetocrystalline anisotropy", "settings": {"functional": "r2SCAN", "self-consistent": false}}, "method": {"name": "magnetocrystalline anisotropy, for the crystal as relaxed in r²SCAN+rVV10", "program": "dft"}, "notes": ["The remaining notes are on the crystal's structure and ground state.", "Without a U, the gap in r²SCAN+rVV10 of a compound with moments on an open d shell can be several times too narrow.", "The magnetic orders were compared without spin–orbit coupling, which is strong on Ta, and can change which is lowest.", "r²SCAN+rVV10 can choose the wrong magnetic order, or give one to a crystal that really has none."], "structure": {"cell": {"a": 8.266, "c": 10.747}, "sites": [["Cs", "4b", 0, 0.5, 0], ["Ta", "2a", 0, 0, 0.2451], ["I", "2a", 0, 0, 0.5028], ["I", "8c", 0.2414, 0.2414, 0.25], ["Cl", "2a", 0, 0, 0.0265]], "relaxed_in": "r²SCAN+rVV10", "starting_structure": "a calculated one from the Alexandria database"}, "ground_state": {"method": "r²SCAN+rVV10", "program": "dft", "energy_above_hull_meV_per_atom": 2, "magnetic_order": "antiferromagnetic"}, "notes_on_the_results": {"notes": ["The anisotropy is not settled, since the spins' response to spin–orbit coupling could not be solved in second variation. Self-consistent runs, which don't need that response, weren't made."]}, "run_times": {"this_calculation": ["r²SCAN single point with force-theorem magnetic anisotropy, stopped by an error (18 atoms, 32 k-points, spin-polarised): 4.7 min on 16 vCPUs (Intel Xeon).", "r²SCAN single point (18 atoms, 32 k-points, spin-polarised): 20 s on 16 vCPUs (AMD EPYC).", "pymatgen, Ewald sums of magnetic dipoles: 1 s on 4 vCPUs (AMD EPYC).", "Together these used 80 vCPU-minutes."]}}